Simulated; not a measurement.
{"property": "capture of carriers at a defect's level", "host": "Hf₀.₅Zr₀.₅O₂ in hafnia's polar orthorhombic form, with Hf and Zr in alternate (001) planes", "formula": "HfZrO4", "space_group": "Pc", "defect": "Sr on a site of Hf next to Ti on a site of Hf", "symbol": "Sr_Hf–Ti_Hf", "level": "(0/-1)", "method": "Every value is calculated by DFT, and not measured, in our plane-wave PAW DFT code. Each is under its method's name: the screened hybrid HSE06; DD-r²SCAN, which is r²SCAN with a share of 1/ε∞ = 0.205 of unscreened exact exchange; the middle-range hybrid HISS; or plain r²SCAN, whose gap is too narrow. The cell has 144 sites, on r²SCAN's lattice, with one mean-value k-point and smooth cutoffs centred on 510 eV (HSE06 and HISS) and 540 eV (DD-r²SCAN and r²SCAN). Each charge's start came from a search of many sites, shapes and spins in r²SCAN and HSE06, on an earlier build. HSE06 relaxed those starts. To find two states that a downhill path joins, one charge's structure is then given the other charge and relaxed. Each method relaxed both states at those spins, and followed each along the line through the minima, with closed shells kept unpolarised. Lower electronic states were searched for at both minima's structures, and not at the other points. The points take a looser SCF tolerance than the default, which moved a test's energy by under 0.2 meV. Where the carrier leaves its orbital on the defect, the difference of the two curves is extended as a straight line. Levels have Kumagai and Oba's correction (Phys. Rev. B 89, 195205), and count from that method's own band edges. The ions beyond the cell are added, as a second vibration that a point charge displaces, to the relaxation energies, Huang–Rhys factors, light, barriers and cross-sections. Cross-sections follow Alkauskas, Yan and Van de Walle (Phys. Rev. B 90, 075202), on each method's anharmonic curves. All take HSE06's electron–phonon coupling with the bands within 26 meV of the edge, uncorrected for the cell's charge, and a point charge's Sommerfeld factor at HSE06's harmonic mean mass. That analysis is by our own code. There is no spin–orbit coupling, dispersion term, vibrational entropy or narrowing of the gap by vibrations.", "lab_check": {"result": "This kind missed most of the marks that were set before it was compared with measurements. Only its levels passed. The figures are HSE06's, mostly for Si, Ge and GaN, and no gate oxide or silicon nitride was checked.", "levels": "Passed in HSE06 and DD-r²SCAN, and missed in the other two. 55 of 57 were found, and missed by 0.13 eV on average (10% of the gap), and by up to 0.67. DD-r²SCAN's missed by 0.13, HISS's by 0.18 and r²SCAN's by 0.28. Differences within a host missed by 0.14 eV, which is 90% of their mean size, though those over 0.2 eV had the right sign in 93% of pairs. The only three in oxides (Ga₂O₃ and ZnO) were all about 0.4 eV too shallow (34 to 71% of their depth). HSE06's gaps of GaN and AlN are 8% too narrow, and the other hybrids' 5 to 16% too wide. Oxides' gaps may be further off.", "relaxation_energies": "Missed. 20 were too large by 0.17 eV on average (53% of the measured mean), as an offset and not a factor, and the other hybrids' were larger still. In GaN about 0.07 eV of that comes from how the measured ones are defined. Changes within a host were good to 28%, and those over 0.1 eV had the right sign in 96% of pairs. Ten phonon energies were 37% too low, largely as they leave out the ions beyond the cell.", "light": "Missed. All 16 energies were too low, by 0.45 eV on average (17%; DD-r²SCAN's missed by 12% and HISS's by 11%) and by up to 1.3 in ZnO, though changes over 0.2 eV within a host all had the right sign. Ten widths in GaN were within 11% on average, but their order was unreliable.", "cross_sections": "Missed badly. 30 of 44 got a value. The 16 that release under three times their relaxation energy were off by a median factor of 10, and by up to 10⁵. The other 14 were off by a median factor of about 6,000, and by up to 10¹⁰ or more, nearly all too low, as were all 7 at attractive centres.", "barriers": "Missed. The cross-sections' own had a value for only 11, which missed by 0.02 eV on average, or as much as their size. Of the 16 classical barriers on the curves, 8 were under 0.1 eV, and the rest were 0.12 to 2.3 eV. So a high barrier or a small cross-section here doesn't show that the real capture is slow."}, "known_error": "A random sample, of 69 levels of 25 defects, was repeated in HSE06 in a cell about twice as large, at one k-point. In gaps over 2 eV the levels moved by 0.3% of the gap on average, the relaxation energies by 1.5% of their mean and the barriers by 5% of theirs. In narrower gaps those were 1.3%, 7% and 27%, the last mostly in a few cases. Cross-sections typically moved under twofold, but at worst by over 10⁵ (in Ge). By the later, fuller set of those repeats, about one in nine distances between the minima, and one in seven Huang–Rhys factors, moved by 10% or more. Searching 26 crossings in all coordinates changed their barriers by about 20% of their mean, and lowered 5 by over 0.1 eV. In a small cell, VASP's HSE06 repeated 172 sums of the two relaxation energies to 0.3% of their mean in the wider gaps, and to 0.5% in the narrower. In one more it ended in another electronic state, and was 55% higher. A barrier that rests on an extended curve is rough. Searching 61 defects again, with three times the random moves, found a lower state at 7 of their 183 stable charges (4%).", "definitions": "Q is the mass-weighted distance along the straight line from the higher charge's minimum (x = 0) to the lower's (x = 1). A charge's relaxation energy is its energy at the other's structure above its own minimum. Its phonon energy is from the cell's curvature along Q about that minimum, and its Huang–Rhys factor counts the phonons in its relaxation. A barrier on the curves is the least classical energy at which the two states meet, with the carrier at its band's edge. Tunnelling or a crossing off the line can make a real activation energy far lower, and a repulsive centre's field adds to it. Marcus's is (released − λ)²/4λ, for the mean relaxation energy λ, where the two are within twofold. A capture is inverted if it releases more than the final charge's relaxation energy. Light's energies are vertical ones, between the level and that band's edge. They're given where they lie in the gap and both charges keep the carrier on the defect, and don't show that it glows. A width is at half height, for a Gaussian. It takes one vibration along the line for all those in the cell, and so is narrower than they would give wherever soft and stiff ones both take part. A cross-section is for direct capture by many phonons alone, into one final structure, and is the coefficient over √(3kT/m), with the density-of-states mass. It leaves out capture through excited or hydrogen-like states, other vibrations, Auger capture and light, so a real one can be far larger. The carrier is taken to be in its band, though many oxides trap holes by themselves. A host's atom between the sites, with an empty site beside it, has sometimes just swung aside by about 1 Å, with its bonds whole. A small v is a vacancy.", "notes_with_values_in_HSE06_unless_they_name_another_method": ["In this host HSE06 traps a hole with no defect, about 0.35 eV from its band's edge. So a defect binds one only by as much as its level is deeper than that.", "Some of these results are doubtful; see the notes after them."], "band_gap_eV": {"HSE06": 5.62, "DD-r²SCAN": 6.33, "HISS": 6.49, "r²SCAN": 4.47}, "level_above_valence_band_eV": {"HSE06": 1.42, "DD-r²SCAN": 1.61, "HISS": 1.99, "r²SCAN": 0.4}, "distance_between_the_minima_u½Å": {"HSE06": 5.34, "DD-r²SCAN": 5.21, "HISS": 5.43, "r²SCAN": 5.24}, "longest_move_of_an_atom_Å": {"HSE06": 0.33, "DD-r²SCAN": 0.33, "HISS": 0.34, "r²SCAN": 0.36}, "part_of_each_relaxation_energy_from_ions_beyond_the_cell_eV": 0.29, "states": [{"charge": 0, "net_spin_μB": 0, "structure_in_HSE06": "One Ti lies on a 7-fold site of Hf, with 6 O at 1.77 to 2.22 Å. One Sr lies on a 7-fold site of Hf, with 8 O at 2.35 to 2.88 Å. Those two atoms are 3.74 Å apart. Of the host's other atoms, these have drawn together: O–O from 2.54 to 1.45 Å and Hf–O from 3.28 to 2.47 Å.", "relaxation_is_a_rough_one_from_an_extended_curve_in": "HSE06, DD-r²SCAN and HISS", "relaxation_energy_eV": {"HSE06": 2.61, "DD-r²SCAN": 2.69, "HISS": 3.35, "r²SCAN": 1.14}, "phonon_energy_meV": {"HSE06": 43, "DD-r²SCAN": 44, "HISS": 46, "r²SCAN": 41}, "Huang_Rhys_factor": {"HSE06": 57.0, "DD-r²SCAN": 58.0, "HISS": 69.0, "r²SCAN": 24.0}}, {"charge": -1, "net_spin_μB": 1, "structure_in_HSE06": "One Ti lies on a 7-fold site of Hf, with 6 O at 1.77 to 2.22 Å. One Sr lies on a 7-fold site of Hf, with 8 O at 2.32 to 3.01 Å. Those two atoms are 3.75 Å apart.", "relaxation_energy_eV": {"HSE06": 3.69, "DD-r²SCAN": 3.82, "HISS": 3.49, "r²SCAN": 3.69}, "phonon_energy_meV": {"HSE06": 28, "DD-r²SCAN": 29, "HISS": 28, "r²SCAN": 25}, "Huang_Rhys_factor": {"HSE06": 130.0, "DD-r²SCAN": 130.0, "HISS": 120.0, "r²SCAN": 140.0}}], "electron_capture": {"reaction": "Sr_Hf–Ti_Hf(0) + e⁻ → Sr_Hf–Ti_Hf(-1)", "centre": "neutral", "energy_released_eV": {"HSE06": 4.2, "DD-r²SCAN": 4.72, "HISS": 4.51, "r²SCAN": 4.06}, "barrier_rests_on_an_extended_curve_in": "HSE06, DD-r²SCAN, HISS and r²SCAN", "barrier_on_the_curves_eV": {"HSE06": 0.0, "DD-r²SCAN": "0.0 to 0.2, by where the extension begins", "HISS": 0.0, "r²SCAN": "0.0 to 0.5, by where the extension begins"}, "Marcus's_barrier_eV": {"HSE06": 0.09, "DD-r²SCAN": 0.17, "HISS": 0.09}, "emitted_light_eV": {"HSE06": 0.51, "DD-r²SCAN": 0.91, "HISS": 1.02, "r²SCAN": 0.37}, "no_cross_section": "No usable electron–phonon coupling was obtained."}, "hole_capture": {"reaction": "Sr_Hf–Ti_Hf(-1) + h⁺ → Sr_Hf–Ti_Hf(0)", "centre": "attractive", "energy_released_eV": {"HSE06": 1.42, "DD-r²SCAN": 1.61, "HISS": 1.99, "r²SCAN": 0.4}, "barrier_rests_on_an_extended_curve_in": "DD-r²SCAN", "Marcus's_barrier_eV": {"HSE06": 0.24, "DD-r²SCAN": 0.21, "HISS": 0.15}, "absorbed_light_that_frees_the_carrier_eV": {"HSE06": 5.11, "DD-r²SCAN": 5.42, "HISS": 5.48, "r²SCAN": 4.09}, "no_cross_section": "No usable electron–phonon coupling was obtained."}, "agreement_between_methods": {"the_level_lies": {"in the gap's lower half": "HSE06, DD-r²SCAN, HISS and r²SCAN"}, "the_lower_barrier_on_the_curves_is": {"the electron's": "HSE06 and HISS"}, "the_electron's_capture_is": {"inverted": "HSE06, DD-r²SCAN, HISS and r²SCAN"}, "the_hole's_capture_is": {"not inverted": "HSE06, DD-r²SCAN, HISS and r²SCAN"}, "range_of_λ_among_the_hybrids_as_percent_of_its_mean": 8}, "atoms_in_HSE06": {"orbital_that_takes_the_carrier": "By Löwdin's projections at x = 0.5 and one k-point, which can make like atoms differ, it has 45% on O11 (mostly p) and 40% on O14 (mostly p), and 8% on the half of the atoms that is furthest from the defect.", "bonds_and_near_distances_that_change_most_Å_from_0_to_-1": ["O11–O14 1.451 → 2.075", "Hf1–O15 2.468 → 3.077", "O14–Zr1 2.409 → 2.146", "O11–Sr1 2.519 → 2.324", "Hf2–O11 2.971 → 3.132", "O13–Sr1 2.883 → 3.014"], "columns": "atom | place at x = 0, in Å from the defect's middle | move to x = 1, in Å | moments at x = 0 and 1, in μB | Bader charges likewise", "nearest_atoms": ["Ti1 | 1.46 -1.17 0.02 | -0.03 -0.01 0.00 | 0.00 0.00 | 2.41 2.40", "Sr1 | -1.46 1.17 -0.02 | 0.04 0.09 0.02 | 0.00 0.04 | 1.62 1.61", "O1 | 0.54 0.05 -0.88 | 0.03 0.04 0.02 | 0.00 0.00 | -1.25 -1.23", "O2 | 1.86 -0.27 1.68 | -0.03 0.00 0.01 | 0.00 0.00 | -1.32 -1.32", "O3 | 3.10 -0.31 -0.69 | 0.00 -0.01 0.01 | 0.00 0.00 | -1.33 -1.34", "O4 | 2.24 -2.55 -1.25 | 0.01 -0.01 0.01 | 0.00 0.00 | -1.36 -1.36", "O5 | -0.02 -2.24 1.10 | -0.01 0.01 0.01 | 0.00 0.00 | -1.38 -1.38", "O6 | 2.58 -2.65 1.24 | -0.01 0.01 0.01 | 0.00 0.00 | -1.37 -1.37", "O7 | -2.86 2.51 1.30 | -0.01 0.01 0.02 | 0.00 0.00 | -1.37 -1.37", "O8 | -0.73 0.35 2.11 | -0.03 0.03 0.02 | 0.00 0.00 | -1.33 -1.34", "O9 | -3.05 2.48 -1.39 | -0.01 0.02 0.01 | 0.00 0.00 | -1.38 -1.38", "O10 | -0.16 2.78 -1.37 | 0.01 0.04 0.00 | 0.00 0.00 | -1.39 -1.39", "O11 | -2.46 -0.99 -0.84 | 0.15 0.27 0.01 | 0.00 0.56 | -0.74 -1.01", "O12 | -0.06 2.79 1.30 | 0.01 0.03 0.02 | 0.00 0.01 | -1.37 -1.37", "O13 | -3.33 -0.17 1.72 | -0.08 -0.06 -0.01 | 0.00 0.00 | -1.38 -1.39", "Hf1 | -4.32 -1.15 0.23 | 0.20 -0.15 -0.19 | 0.00 0.00 | 2.76 2.77", "Hf2 | -1.33 -3.60 0.01 | -0.02 0.00 -0.05 | 0.00 0.00 | 2.78 2.78", "O14 | -2.97 -2.31 -1.17 | -0.04 -0.32 -0.08 | 0.00 0.34 | -0.78 -1.17", "O15 | -5.91 0.20 1.55 | -0.15 0.17 0.19 | 0.00 0.00 | -1.41 -1.38", "Zr1 | -4.38 -3.68 -2.57 | 0.03 0.01 -0.01 | 0.00 0.02 | 2.72 2.73"]}, "curves_in_HSE06": {"columns": "x | Q in u½Å | the cell's energy in eV above its own minimum, of Sr_Hf–Ti_Hf(0) | of Sr_Hf–Ti_Hf(-1). Brackets mark a point that the curve leaves out, as one charge's electrons are changing their state there or before it, and a dash one that wasn't obtained.", "points": ["-0.49 | -2.64 | 2.662 | (6.089)", "-0.39 | -2.08 | 1.448 | (4.869)", "-0.28 | -1.47 | 0.632 | (4.046)", "-0.18 | -0.97 | 0.247 | (3.657)", "0.00 | 0.00 | 0.000 | (3.400)", "0.25 | 1.33 | 0.300 | 2.059", "0.50 | 2.67 | 0.938 | 0.809", "0.75 | 4.00 | 1.582 | 0.180", "1.00 | 5.34 | (1.996) | 0.000", "1.21 | 6.48 | (2.201) | 0.111", "1.51 | 8.04 | (2.450) | 0.555", "1.84 | 9.83 | – | 1.357", "2.20 | 11.75 | – | 2.731"]}, "host_crystal": {"primitive_cell_Å": ["0.0000 5.0511 0.0000", "-0.0077 0.0000 5.0781", "5.2654 0.0000 -0.0080"], "supercell_matrix": [[-2, 1, -1], [1, -2, -1], [-1, -2, 1]], "nearest_image_Å": 12.5, "means_over_directions_in_r²SCAN": {"optical_permittivity": 4.88, "static_permittivity": 23.6, "mean_longitudinal_optical_phonon_meV": 83}, "masses_of_one_band_and_valley_in_HSE06": {"electron": {"density_of_states": 1.8, "harmonic_mean": 1.8}, "hole": {"density_of_states": 2.5, "harmonic_mean": 1.7}}}, "notes_on_the_results": {"notes_with_values_in_HSE06_unless_they_name_another_method": ["This Sr_Hf–Ti_Hf(0) lies 0.29 eV above the lowest that was found at that charge, and so is metastable. The level between the two charges' lowest states is at 1.71 eV from the valence band's edge.", "At the other charge's structure Sr_Hf–Ti_Hf(0) has a lower electronic state than the one whose values are given: by 0.40 eV in r²SCAN (net spin 2 μB).", "Sr_Hf–Ti_Hf(-1) is never the lowest charge (a negative U), by at least 0.32 eV: 0 and -2 are equal at 1.39 eV from the valence band's edge.", "In HSE06, DD-r²SCAN, HISS and r²SCAN the carrier changes its orbital on the defect between the minima. The curves keep to one orbital, so barriers beyond that change are less sure.", "In r²SCAN the relaxation energy of Sr_Hf–Ti_Hf(0) is from a calculated point that the curves leave out, where the carrier has partly spread. The extended curve passes above it, at 1.38 eV, since the spreading lowers that point and the extension can overshoot."]}, "run_times": ["HSE06 relaxation and search for lower electronic states in our DFT code, 4 runs (144 atoms): 31 to 47 s each on one H100.", "HSE06 in our DFT code: both charges' relaxations, the points of both curves, and the searches for lower electronic states (144 atoms): 297 s on one H100.", "HSE06 relaxation of the perfect supercell, and band edges in the primitive cell, in our DFT code (144 atoms): 24 s on one H200.", "HSE06 electron–phonon couplings with the band edges in our DFT code (144 atoms): 70 s on one H100.", "DD-r²SCAN in our DFT code: both charges' relaxations, the points of both curves, and the searches for lower electronic states (144 atoms): 392 s on one H100.", "DD-r²SCAN relaxation of the perfect supercell, and band edges in the primitive cell, in our DFT code (144 atoms): 24 s on one H200.", "HISS in our DFT code: both charges' relaxations, the points of both curves, and the searches for lower electronic states (144 atoms): 372 s on one H100.", "HISS relaxation of the perfect supercell, and band edges in the primitive cell, in our DFT code (144 atoms): 34 s on one H200.", "r²SCAN in our DFT code: both charges' relaxations, the points of both curves, and the searches for lower electronic states (144 atoms): 1,002 s on 32 vCPUs (Intel Xeon 6975P-C).", "r²SCAN relaxation of the perfect supercell, and band edges in the primitive cell, in our DFT code (144 atoms): 17 s on 32 vCPUs (AMD EPYC)."]}